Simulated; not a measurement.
{"formula": "LaYCr2O8", "space_group": "I-4m2", "property": "effective masses", "method": {"name": "r²SCAN+U without spin–orbit coupling or phonons, as the bare bands' conductivity masses, averaged over each edge's carriers at 300 K", "program": "The DFT code and BoltzTraP2 26.3.1"}, "notes": ["A carrier's mass is the harmonic mean over directions.", "The distance to the next band is the least at one k-point, among the states within 0.1 eV of the edge.", "A density-of-states mass is that of one band with both spins which would hold as many carriers.", "The moments are held in their order, which a real crystal may have lost at 300 K. Another order, even of nearly the same energy, can halve or double a heavy mass.", "Values are capped at 50 mₑ. A heavier mass is only rough, and the interpolation's noise can make it far too light.", "These masses can depend strongly on the U, and with the same U two codes differed by a quarter in one of our tests. Real carriers in such a crystal may hop as small polarons, which are left out.", "Coordinates of k are in the reciprocal axes of the conventional cell.", "The remaining notes are on the crystal's structure and ground state.", "r²SCAN+U can choose the wrong magnetic order, or give one to a crystal that really has none."], "caution": "Some of these results are doubtful; see the notes after them.", "values": {"electron_mass_mₑ": 5.2, "electron_masses_by_direction_mₑ": {"in the ab plane": 24, "along c": 2.0}, "electron_density_of_states_mass_mₑ": 5.3, "effective_density_of_conduction_states_at_300_K_per_cm3": 3.1e+20, "conduction_bottom_at": "zone-boundary point k = (1, 0, 0)", "distance_to_the_next_conduction_band_of_its_spin_eV": 0.03, "distance_to_the_conduction_bottom_of_the_other_spin_eV": 0.74, "hole_mass_mₑ": 5.9, "hole_masses_by_direction_mₑ": {"in the ab plane": "over 50", "along c": 2.0}, "hole_density_of_states_mass_mₑ": 11, "effective_density_of_valence_states_at_300_K_per_cm3": 9.5e+20, "valence_top_at": "near k = (0.02, 0, 0.51)", "distance_to_the_next_valence_band_of_its_spin_eV": 0.03, "distance_to_the_valence_top_of_the_other_spin_eV": 2.18}, "structure": {"cell": {"a": 7.286, "c": 6.361}, "sites": [["La", "2a", 0, 0, 0], ["Y", "2c", 0, 0.5, 0.25], ["Cr", "2b", 0, 0, 0.5], ["Cr", "2d", 0, 0.5, 0.75], ["O", "8i", 0.1857, 0, 0.6629], ["O", "8i", 0.3257, 0, 0.0745]], "relaxed_in": "r²SCAN+U (U = 1 eV on Cr)", "starting_structure": "a calculated one from the Alexandria database"}, "ground_state": {"method": "r²SCAN+U", "program": "dft", "energy_above_hull_meV_per_atom": 24, "magnetic_order": "ferromagnetic"}, "notes_on_the_results": {"notes": ["Holes, whose edge lies at a point near k = (0.02, 0, 0.51): 130 mₑ in the ab plane and 2.01 along c, with a harmonic mean of 5.86. Their density-of-states mass, that of one band with both spins which would hold as many carriers as all their valleys do, is 11.3 mₑ. At the edge's own wavevector, the next band of its spin lies 0.26 eV lower. Among the states within 0.1 eV of the edge, that vertical distance falls to about 0.03 eV. The other spin's edge lies about 2.18 eV lower.", "HSE06 puts the conduction bottom at Γ, so the electrons' masses may differ from these.", "HSE06 puts the valence top at zone-boundary point k = (1, 0, 0), so the holes' masses may differ from these.", "The gap of these bands, 0.39 eV, is well under HSE06's, 2.07, but HSE06 can overstate the gaps of such compounds, so either may be the nearer.", "The real crystal may be a metal, without these band edges.", "The remaining notes are on the crystal's structure and ground state.", "In our tests on oxides of tetravalent or pentavalent Cr, so narrow a gap in r²SCAN with a U was typically a quarter of HSE06's. So it may be several times too narrow, though the only one that we could set against measurement was too wide."], "on_the_method": {"known_error": "We have no test on magnets or on bands as narrow as its electrons' and holes', whose masses depend strongly on the functional and the U, and whose real carriers often hop as small polarons."}}, "run_times": {"this_property": ["r²SCAN+U single point with band energies, 5 runs (12 atoms, 256 k-points, spin-polarised): from 15 s (bands at 40 k-points) to 45 s (bands at 320 k-points) on 16 vCPUs (AMD EPYC), summing to 2.6 min.", "r²SCAN+U single point with band energies (12 atoms, 256 k-points, bands at 1 k-point, spin-polarised): 35 s on 4 vCPUs (AMD EPYC).", "BoltzTraP2, band interpolation and Boltzmann transport (12 atoms, 4 bands, 291 irreducible k-points): 5 s on 4 vCPUs (Intel Xeon).", "Together these used 45 vCPU-minutes."]}}